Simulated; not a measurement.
{"formula": "C4H4Li2O6", "space_group": "P2_1/c", "property": "spin–orbit splittings at the band edges", "method": {"name": "r²SCAN with spin–orbit coupling", "program": "dft", "known_error": "In our tests on 11 semiconductors with no atom heavier than tellurium, r²SCAN's split-off energies were typically 5% under the measured ones (in Carrier and Wei, arXiv:cond-mat/0403409), while its gaps are usually too narrow, and its spin splittings have had only one test against measurement (Sakano et al., arXiv:1205.3005)."}, "notes": ["The bands, and so the gap, were made self-consistent with spin–orbit coupling, with no atom moved.", "The crystal has an inversion, which with time reversal keeps every level twofold, so no band's spins are split.", "Coordinates of k are in the reciprocal axes of the conventional cell.", "The remaining notes are on the crystal's structure and ground state.", "The gap in r²SCAN+rVV10 is typically 20 to 30% too narrow, by our tests."], "values": {"r²SCAN_gap_without_the_coupling_eV": 4.42, "r²SCAN_gap_with_the_coupling_eV": 4.42, "valence_top_at": "near k = (0.25, 0, 0.33)", "conduction_bottom_at": "Γ", "valence_spin_splitting_meV": 0, "valence_spin_splitting_coefficient_α_eV_Å": 0, "conduction_spin_splitting_meV": 0, "conduction_spin_splitting_coefficient_α_eV_Å": 0}, "structure": {"cell": {"a": 6.453, "b": 4.979, "c": 8.783, "beta": 95.48}, "sites": [["Li", "4e", 0.1264, 0.1576, 0.2645], ["H", "4e", 0.3069, 0.1595, 0.5464], ["H", "4e", 0.4531, 0.6867, 0.6308], ["C", "4e", 0.2404, 0.6653, 0.4274], ["C", "4e", 0.4048, 0.5382, 0.5426], ["O", "4e", 0.125, 0.5123, 0.3426], ["O", "4e", 0.233, 0.5826, 0.9204], ["O", "4e", 0.3306, 0.1876, 0.1181]], "relaxed_in": "r²SCAN+rVV10", "starting_structure": "a measured one from the Crystallography Open Database"}, "ground_state": {"method": "r²SCAN+rVV10", "program": "dft", "energy_above_hull_meV_per_atom": 124, "magnetic_order": "none"}, "notes_on_the_results": {"notes": ["Without the coupling, neither edge is a threefold level that lies clear of the other bands, so no split-off energy is given."]}, "run_times": {"this_property": ["r²SCAN single point (32 atoms, 36 k-points): 12 s on 4 vCPUs (AMD EPYC).", "r²SCAN single point (32 atoms, 150 k-points): 9 s on 16 vCPUs (AMD EPYC).", "r²SCAN single point with band energies, 2 runs (32 atoms, 36 k-points): 5 s (bands at 16 k-points) and 10 s (bands at 94 k-points) on 16 vCPUs (AMD EPYC).", "r²SCAN single point with band energies (32 atoms, 36 k-points, bands at 10 k-points): 10 s on 4 vCPUs (AMD EPYC).", "r²SCAN+SOC single point with band energies (32 atoms, 36 k-points, with a search for the band edges over many further k-points): 10 s on 16 vCPUs (AMD EPYC).", "Together these used 11 vCPU-minutes."]}}